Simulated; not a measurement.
{"formula": "CuMgCoO4", "space_group": "Imma", "property": "band gap", "method": {"name": "HSE06, without phonons or spin–orbit coupling", "program": "dft", "known_error": "In our tests on nine magnetic oxides of copper, HSE06's gap was always wider than the measured one, by 1.4 eV on average."}, "notes": ["Whether the gap is direct is judged in the zone of the magnetic cell, which is twice as large as the crystal's primitive cell and folds its bands.", "If this gap lies between the filled and the empty d levels of Co, HSE06 may overstate it, since in pyrite it sets such levels over 1 eV farther apart than GW does (Zhang and Jiang, 2021, Front. Chem. 9, 747972).", "The remaining notes are on the crystal's structure and ground state.", "r²SCAN binds monovalent Cu in oxides too weakly against divalent Cu and the metal, by about 0.1 eV for each Cu atom in our test against measurement. So it makes Cu₂O unstable against CuO and Cu, though the real one is stable.", "r²SCAN+U can choose the wrong magnetic order, or give one to a crystal that really has none."], "structure": {"cell": {"a": 5.76, "b": 5.805, "c": 8.208}, "sites": [["Cu", "4a", 0, 0, 0], ["Mg", "4e", 0, 0.25, 0.6238], ["Co", "4c", 0.25, 0.25, 0.25], ["O", "8h", 0, 0.0302, 0.2419], ["O", "8i", 0.2303, 0.25, 0.0181]], "relaxed_in": "r²SCAN+U (U = 2.3 eV on Co)", "starting_structure": "a calculated one from the Alexandria database"}, "values": {"band_gap_eV": 2.26, "gap_type": "indirect", "least_direct_gap_eV": 2.48, "sizes_of_the_largest_moments_within_atomic_spheres_μB": {"Cu": 1.1, "O": 0.28}}, "ground_state": {"method": "r²SCAN+U", "program": "dft", "energy_above_hull_meV_per_atom": 8, "band_gap_eV": 0.86, "magnetic_order": "antiferromagnetic"}, "run_times": {"this_property": ["HSE06 single point with band energies (28 atoms, 24 k-points, bands at 7 k-points, spin-polarised): 2.2 min on 16 vCPUs (AMD EPYC)."]}}